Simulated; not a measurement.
{"formula": "SrMgZn2Ga", "space_group": "Imm2", "property": "electric field gradients and quadrupole couplings", "method": {"name": "r²SCAN", "program": "dft", "known_error": "In our tests on 74 crystals, 83 quadrupole couplings of various elements lay typically 10% from the measured ones, and within 25% four times in five, though small ones can be far off."}, "notes": ["The gradients are for atoms at rest. Vzz is the tensor's principal value of largest size. A coupling is the size of eQVzz/h, for the isotope's tabulated quadrupole moment Q (Stone, IAEA, INDC(NDS)-0833, 2021). A site's number counts its element's sites in the structure's order."], "caution": "Some of these results are doubtful; see the notes after them.", "structure": {"cell": {"a": 4.385, "b": 4.441, "c": 11.239}, "sites": [["Sr", "2a", 0, 0, 0], ["Mg", "2b", 0, 0.5, 0.2515], ["Zn", "2a", 0, 0, 0.6125], ["Zn", "2b", 0, 0.5, 0.7524], ["Ga", "2a", 0, 0, 0.3867]], "relaxed_in": "r²SCAN", "starting_structure": "a calculated one from the Alexandria database"}, "values": {"sites": {"Sr": {"Vzz_1e21_V_per_m2": 3.31, "asymmetry": 0.02, "isotope": "87Sr", "quadrupole_coupling_size_MHz": 24.4, "highest_NQR_line_MHz": 4.07}, "Mg": {"Vzz_1e21_V_per_m2": 0.54, "asymmetry": 0.28, "isotope": "25Mg", "quadrupole_coupling_size_MHz": 2.6, "highest_NQR_line_MHz": 0.769}, "Zn1": {"Vzz_1e21_V_per_m2": -1.39, "asymmetry": 0.74, "isotope": "67Zn", "quadrupole_coupling_size_MHz": 4.1, "highest_NQR_line_MHz": 1.13}, "Zn2": {"Vzz_1e21_V_per_m2": -1.27, "asymmetry": 0.8, "isotope": "67Zn", "quadrupole_coupling_size_MHz": 3.75, "highest_NQR_line_MHz": 1.03}, "Ga": {"Vzz_1e21_V_per_m2": -2.03, "asymmetry": 0.83, "Vzz_axis": "along b", "isotope": "69Ga", "quadrupole_coupling_size_MHz": 8.4, "highest_NQR_line_MHz": 4.66}}}, "ground_state": {"method": "r²SCAN", "program": "dft", "energy_above_hull_meV_per_atom": 35, "magnetic_order": "none"}, "notes_on_the_results": {"notes": ["By Löwdin's projections, Ga's p orbital along the axis of Vzz holds 1.11 electrons, and the two across it 1.07 each on average. These counts move charge from anions to cations, so they compare only between sites with like neighbours, and to about 0.03 electron. In our tests an imbalance of under 0.2 electron followed the gradient poorly.", "At Sr, Mg, Zn1 and Zn2, a coarser mesh of k-points may change the gradient by up to a quarter, or by 0.04 × 10²¹ V/m² where it is small.", "Where the asymmetry is near 1, Vzz's sign and axis say little."]}, "run_times": {"this_property": ["r²SCAN single point with electric field gradients (5 atoms, 3,840 k-points): 25 s on 16 vCPUs (AMD EPYC).", "r²SCAN single point with electric field gradients (5 atoms, 1,600 k-points): 34 s on 4 vCPUs (AMD EPYC).", "r²SCAN single point (5 atoms, 864 k-points): 27 s on 4 vCPUs (AMD EPYC).", "Together these used 11 vCPU-minutes."]}}